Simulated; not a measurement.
{"formula": "Ta6MnGa", "space_group": "Pm-3", "property": "relaxed structure and formation energy", "method": {"name": "r²SCAN", "program": "dft", "known_error": "On magnetic metals in our tests, it missed measured formation enthalpies by 0.08 eV per atom and volumes by 2% on average. Its competing phases and elements may have used any of our builds. Put on one zero, their energies agreed within 0.13 meV per atom in nine of ten, but about one magnetic run in fifty ended in another state."}, "notes": ["A learned potential took the relaxation's first steps, and DFT finished it. No distortion of lower symmetry was looked for, except any that an order of spins or orbitals brings, so the crystal may be unstable against one.", "The values with spin–orbit coupling rest on a further run, with no atom moved and the spins started along c. All the others leave it out.", "The hull is built from a list of measured and predicted phases of these elements, in the same method. Most of those were relaxed by a learned potential and then loosely by DFT, which in a few left the potential's cell as it was.", "In our tests the cohesive energies of 22 transition metals missed by 0.4 eV per atom on average, and a compound carries its elements' errors in proportion.", "The states at the Fermi level are averaged over about 0.1 eV.", "The formation energy is relative to bcc Ta, antiferromagnetic δ-Mn (lower in r²SCAN than its usual form) and α-Ga.", "Our list of phases has no other structure of this formula, so none was compared.", "r²SCAN can give a metal moments that are too large, or that the real one lacks, and can choose the wrong order."], "structure": {"cell": {"a": 5.147}, "sites": [["Ta", "6f", 0.2468, 0, 0.5], ["Mn", "1a", 0, 0, 0], ["Ga", "1b", 0.5, 0.5, 0.5]], "relaxed_in": "r²SCAN", "before_relaxation": {"source": "a calculated one from the Alexandria database", "space_group": "Pm-3", "cell": {"a": 5.143}, "sites": [["Ta", "6f", 0.2453, 0, 0.5], ["Mn", "1a", 0, 0, 0], ["Ga", "1b", 0.5, 0.5, 0.5]]}}, "values": {"formation_energy_eV_per_atom": -0.096, "energy_above_hull_meV_per_atom": 56, "cohesive_energy_eV_per_atom": 6.82, "band_gap_eV": 0.0, "states_at_fermi_level_per_eV_per_atom": 0.64, "unenhanced_sommerfeld_coefficient_mJ_per_K2_per_mol_of_atoms": 1.52, "density_g_per_cm3": 14.74, "volume_Å3_per_atom": 17.04, "magnetic_order": "ferrimagnetic", "kind_of_order_is_decided_in_this_method": true, "net_moment_μB_per_formula_unit": 0.68, "formation_energy_with_spin_orbit_eV_per_atom": -0.096, "band_gap_with_spin_orbit_eV": 0.0, "states_at_fermi_level_with_spin_orbit_per_eV_per_atom": 0.63, "dimensions_of_bonding": 3, "is_polar": false, "nearest_neighbours_Å": {"Ta–Ta": 2.54, "Ta–Mn": 2.87, "Ta–Ga": 2.88}, "neighbours": {"Ta": "10 Ta (1 at 2.54, 1 at 2.61 and 8 at 3.15 Å), 2 Mn at 2.87 Å and 2 Ga at 2.88 Å", "Mn": "12 Ta at 2.87 Å [icosahedron]", "Ga": "12 Ta at 2.88 Å [icosahedron]"}, "lowest_mixture_of_other_formulas": [{"formula": "Ta2Ga", "space_group": "I4/mcm", "share_of_atoms": 0.375, "formation_energy_eV_per_atom": -0.308, "structure_is_from": "OQMD"}, {"formula": "Ta", "space_group": "P-42_1m", "share_of_atoms": 0.375, "formation_energy_eV_per_atom": -0.01, "lies_below_the_elements_reference": true, "structure_is_from": "the Materials Project"}, {"formula": "TaMn", "space_group": "Pm-3m", "share_of_atoms": 0.25, "formation_energy_eV_per_atom": -0.131, "structure_is_by_analogy": true}], "energy_above_that_mixture_meV_per_atom": 56}, "run_times": {"relaxation_and_ground_state": ["The learned potential PET-OMat, first guess at the structure, which DFT may not use (8 atoms): 8 s on 4 vCPUs (AMD EPYC).", "r²SCAN single point, 6 runs: from 7 s (8 atoms, 250 k-points, light settings) to 22 s (8 atoms, 686 k-points, spin-polarised) on 4 vCPUs (Intel Xeon), summing to 79 s.", "r²SCAN single point, 4 runs (spin-polarised): from 7 s (16 atoms, 128 k-points, light settings) to 46 s (32 atoms, 64 k-points, light settings) on 16 vCPUs, summing to 1.9 min.", "r²SCAN relaxation, 2 runs (spin-polarised, 5 steps): 9 s (8 atoms, 250 k-points) and 32 s (16 atoms, 144 k-points) on 16 vCPUs (Intel Xeon).", "r²SCAN single point with band energies (8 atoms, 686 k-points, bands at 100 k-points, spin-polarised): 15 s on 16 vCPUs (Intel Xeon).", "r²SCAN single point with density of states (8 atoms, 128 k-points, 1,024-point k-mesh for the density of states, spin-polarised): 21 s on 4 vCPUs (Intel Xeon).", "r²SCAN+SOC single point with density of states (8 atoms, 128 k-points, 1,024-point k-mesh for the density of states): 17 s on 16 vCPUs (AMD EPYC).", "Together these used 58 vCPU-minutes."]}}